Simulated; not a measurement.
{"formula": "P4S3", "space_group": "Pnma", "property": "formation and cohesive energy", "units": {"formation energy": "eV per atom", "cohesive energy": "eV per atom"}, "notes": ["These energies are for 0 K, without zero-point motion, and without spin–orbit coupling unless their method names it.", "The starting structure is a calculated one from the Materials Project, with 56 atoms in the primitive cell.", "A method without structure_from relaxed the crystal itself. Its time sums all of its runs on this crystal, with any search of magnetic orders. A method with structure_from starts from that ground state, whose runs its time leaves out, and so does one with relaxed_again_from, which then relaxes the crystal by its own method. Runs on elements and free atoms, which many crystals share, are mostly left out too. Machines differ, so like runs' times can differ severalfold. K-points are counted before symmetry."], "caution": "Some of these results are doubtful; see the notes after them.", "calculated": {"learned potentials": [{"method": "MACE-MPA-0 (a learned potential that was trained on PBE), at its own relaxed structure and not DFT's", "program": "UPET 0.3.1; MACE 0.3.16; ASE 3.30", "values": {"formation energy": -0.16}, "vCPU_hours": 1.3, "longest_run": "The learned potentials MACE-MPA-0, PET-MAD, PET-OMat and PET-OMATPES, relaxation in each (32 atoms): 1.9 min on 4 vCPUs (AMD EPYC)", "time_is_shared_with": ["PET-MAD", "PET-OMATPES", "PET-OMat"]}, {"method": "PET-MAD (a learned potential that was trained on r²SCAN), at its own relaxed structure and not DFT's", "program": "UPET 0.3.1; MACE 0.3.16; ASE 3.30", "values": {"formation energy": -0.156}, "vCPU_hours": 1.3, "longest_run": "The learned potentials MACE-MPA-0, PET-MAD, PET-OMat and PET-OMATPES, relaxation in each (32 atoms): 1.9 min on 4 vCPUs (AMD EPYC)", "time_is_shared_with": ["PET-OMATPES", "PET-OMat", "MACE-MPA-0"]}, {"method": "PET-OMat (a learned potential that was trained on PBE), at its own relaxed structure and not DFT's", "program": "UPET 0.3.1; MACE 0.3.16; ASE 3.30", "values": {"formation energy": -0.14}, "vCPU_hours": 1.3, "longest_run": "The learned potentials MACE-MPA-0, PET-MAD, PET-OMat and PET-OMATPES, relaxation in each (32 atoms): 1.9 min on 4 vCPUs (AMD EPYC)", "time_is_shared_with": ["PET-MAD", "PET-OMATPES", "MACE-MPA-0"]}, {"method": "PET-OMATPES (a learned potential that was trained on r²SCAN), at its own relaxed structure and not DFT's", "program": "UPET 0.3.1; MACE 0.3.16; ASE 3.30", "values": {"formation energy": -0.135}, "vCPU_hours": 1.3, "longest_run": "The learned potentials MACE-MPA-0, PET-MAD, PET-OMat and PET-OMATPES, relaxation in each (32 atoms): 1.9 min on 4 vCPUs (AMD EPYC)", "time_is_shared_with": ["PET-MAD", "PET-OMat", "MACE-MPA-0"]}], "the local density approximation": [{"method": "LDA", "program": "our DFT code", "notes": ["Its PAW files were made for PBE, and in tests two programs' LDA formation energies typically differed by 0.01 eV per atom, and by 0.02 in oxides."], "values": {"formation energy": -0.116}, "vCPU_hours": 0.77, "longest_run": "Our DFT code, LDA single point with band energies (56 atoms, 8 k-points, bands at 47 k-points): 28 s on 16 vCPUs (AMD EPYC)"}], "GGAs": [{"method": "BLYP", "program": "our DFT code", "caution": "Some of these results are doubtful; see the notes after them.", "values": {"formation energy": -0.204}, "vCPU_hours": 3.4, "longest_run": "Our DFT code, BLYP relaxation (56 atoms, 8 k-points, 25 steps): 6.3 min on 16 vCPUs (AMD EPYC)"}, {"method": "PBE", "program": "VASP 6.6.1", "caution": "Some of these results are doubtful; see the notes after them.", "values": {"formation energy": -0.166}}, {"method": "PBE", "program": "our DFT code", "caution": "Some of these results are doubtful; see the notes after them.", "values": {"formation energy": -0.167}, "vCPU_hours": 1.4, "longest_run": "Our DFT code, PBE relaxation (56 atoms, 8 k-points, 10 steps): 63 s on 16 vCPUs (AMD EPYC)"}, {"method": "PBEsol", "program": "our DFT code", "values": {"formation energy": -0.127}, "vCPU_hours": 0.64, "longest_run": "Our DFT code, PBEsol relaxation (56 atoms, 8 k-points, 11 steps): 32 s on 16 vCPUs (Intel Xeon)"}, {"method": "PBEsol", "program": "VASP 6.6.1", "values": {"formation energy": -0.127}}, {"method": "revPBE", "program": "our DFT code", "caution": "Some of these results are doubtful; see the notes after them.", "values": {"formation energy": -0.201}, "vCPU_hours": 2.0, "longest_run": "Our DFT code, revPBE relaxation (56 atoms, 8 k-points, 20 steps): 1.9 min on 16 vCPUs (AMD EPYC)"}, {"method": "RPBE", "program": "our DFT code", "caution": "Some of these results are doubtful; see the notes after them.", "values": {"formation energy": -0.206}, "vCPU_hours": 2.6, "longest_run": "Our DFT code, RPBE relaxation (56 atoms, 8 k-points, 18 steps): 4.6 min on 16 vCPUs (Intel Xeon)"}], "GGAs with dispersion forces": [{"method": "BEEF-vdW", "program": "VASP 6.6.1", "values": {"formation energy": -0.173}}, {"method": "optB86b-vdW", "program": "VASP 6.6.1", "values": {"formation energy": -0.134}}, {"method": "optB88-vdW", "program": "VASP 6.6.1", "values": {"formation energy": -0.142}}, {"method": "PBE+D3", "program": "our DFT code", "values": {"formation energy": -0.11}, "vCPU_hours": 0.85, "longest_run": "Our DFT code, PBE+D3 single point with band energies (56 atoms, 8 k-points, bands at 20 k-points): 32 s on 16 vCPUs (AMD EPYC)"}, {"method": "rev-vdW-DF2", "program": "VASP 6.6.1", "values": {"formation energy": -0.134}}, {"method": "revPBE+D3", "program": "our DFT code", "values": {"formation energy": -0.074}, "vCPU_hours": 1.2, "longest_run": "Our DFT code, revPBE+D3 single point (56 atoms, 8 k-points, spin-polarised): 33 s on 16 vCPUs (AMD EPYC)"}, {"method": "rVV10", "program": "VASP 6.6.1", "values": {"formation energy": -0.139}}, {"method": "vdW-DF-cx", "program": "VASP 6.6.1", "values": {"formation energy": -0.125}}, {"method": "vdW-DF2", "program": "VASP 6.6.1", "values": {"formation energy": -0.163}}, {"method": "vdW-DF3-opt2", "program": "VASP 6.6.1", "values": {"formation energy": -0.131}}, {"method": "BEEF-vdW, with its ensemble's spread", "program": "VASP 6.6.1", "relaxed_again_from": "r²SCAN+rVV10", "uncertainty_of_the_calculation": {"formation energy": 0.04}, "values": {"formation energy": -0.173}}], "meta-GGAs": [{"method": "LAK", "program": "VASP 6.6.1", "values": {"formation energy": -0.173}}, {"method": "MS2", "program": "VASP 6.6.1", "values": {"formation energy": -0.149}}, {"method": "OFR2", "program": "VASP 6.6.1", "notes": ["In our tests this functional took one or more elements, which it isn't run on, to energies that seem too low by over 0.1 eV per atom. A compound could do the same."], "values": {"formation energy": -0.142}}, {"method": "revTPSS", "program": "VASP 6.6.1", "notes": ["In our tests this functional took one or more elements, which it isn't run on, to energies that seem too low by over 0.1 eV per atom. A compound could do the same."], "caution": "Some of these results are doubtful; see the notes after them.", "values": {"formation energy": -0.166}}, {"method": "r²SCAN", "program": "our DFT code", "values": {"formation energy": -0.169, "cohesive energy": 3.37}, "vCPU_hours": 0.85, "longest_run": "Our DFT code, r²SCAN single point with band energies (56 atoms, 8 k-points, bands at 33 k-points): 44 s on 16 vCPUs (AMD EPYC)"}, {"method": "r²SCAN", "program": "VASP 6.6.1", "values": {"formation energy": -0.17, "cohesive energy": 3.37}}, {"method": "r²SCAN", "program": "ABINIT 10.8.3", "values": {"formation energy": -0.166}}, {"method": "r²SCAN+D3", "program": "our DFT code", "values": {"formation energy": -0.148}, "vCPU_hours": 1.1, "longest_run": "Our DFT code, r²SCAN+D3 relaxation (56 atoms, 8 k-points, 10 steps): 35 s on 16 vCPUs (AMD EPYC)"}, {"method": "r²SCAN+D4", "program": "our DFT code", "values": {"formation energy": -0.152}, "vCPU_hours": 1.2, "longest_run": "Our DFT code, r²SCAN+D4 single point with band energies (56 atoms, 8 k-points, bands at 53 k-points): 53 s on 16 vCPUs (Intel Xeon)"}, {"method": "r²SCAN+rVV10", "program": "our DFT code", "values": {"formation energy": -0.153, "cohesive energy": 3.5}, "vCPU_hours": 1.4, "longest_run": "Our DFT code, r²SCAN+rVV10 single point with band energies (56 atoms, 8 k-points, bands at 53 k-points): 60 s on 16 vCPUs (AMD EPYC)"}, {"method": "r²SCAN-L", "program": "VASP 6.6.1", "notes": ["In our tests this functional took one or more elements, which it isn't run on, to energies that seem too low by over 0.1 eV per atom. A compound could do the same."], "values": {"formation energy": -0.162}}, {"method": "SCAN", "program": "VASP 6.6.1", "values": {"formation energy": -0.165}}], "hybrid functionals": [{"method": "B3LYP", "program": "our DFT code", "caution": "Some of these results are doubtful; see the notes after them.", "values": {"formation energy": -0.209}, "vCPU_hours": 9.4, "longest_run": "Our DFT code, B3LYP relaxation (56 atoms, 4 k-points, 20 steps): 13 min on 32 vCPUs (AMD EPYC)"}, {"method": "HSE06", "program": "our DFT code", "values": {"formation energy": -0.178}, "vCPU_hours": 3.8, "longest_run": "Our DFT code, HSE06 relaxation (56 atoms, 4 k-points, 2 steps): 2.6 min on 32 vCPUs (Intel Xeon)"}, {"method": "HSE06", "program": "VASP 6.6.1", "values": {"formation energy": -0.178}}, {"method": "HSE06+D3", "program": "our DFT code", "values": {"formation energy": -0.117}, "vCPU_hours": 2.5, "longest_run": "Our DFT code, HSE06+D3 relaxation (56 atoms, 4 k-points, 7 steps): 54 s on 32 vCPUs (AMD EPYC)"}, {"method": "HSEsol", "program": "our DFT code", "values": {"formation energy": -0.152}, "vCPU_hours": 23, "longest_run": "Our DFT code, HSEsol relaxation (56 atoms, 4 k-points, 16 steps): 36 min on 32 vCPUs (AMD EPYC)"}, {"method": "PBE0", "program": "our DFT code", "caution": "Some of these results are doubtful; see the notes after them.", "values": {"formation energy": -0.179}, "vCPU_hours": 3.0, "longest_run": "Our DFT code, PBE0 relaxation (56 atoms, 4 k-points, 12 steps): 2.1 min on 32 vCPUs (AMD EPYC)"}, {"method": "r²SCAN0", "program": "our DFT code", "values": {"formation energy": -0.182}, "vCPU_hours": 2.2, "longest_run": "Our DFT code, r²SCAN0 relaxation (56 atoms, 4 k-points, 6 steps): 93 s on 32 vCPUs (AMD EPYC)"}, {"method": "r²SCANh", "program": "our DFT code", "values": {"formation energy": -0.175}, "vCPU_hours": 3.0, "longest_run": "Our DFT code, r²SCANh relaxation (56 atoms, 4 k-points, 6 steps): 2.4 min on 32 vCPUs (Intel Xeon)"}], "quantum Monte Carlo and coupled clusters": [{"method": "diffusion Monte Carlo", "program": "QMCPACK 4.4.0; Quantum ESPRESSO 7.5", "structure_from": "r²SCAN+rVV10", "uncertainty_of_the_calculation": {"cohesive energy": 0.07}, "values": {"cohesive energy": 3.29}}]}, "without_a_value": [{"methods": ["AM05 in VASP"], "why": "It gave no result. The electrons did not reach self-consistency."}, {"methods": ["AFQMC on cohesion"], "why": "Our set-up doesn't run it: Its cell has over 96 electrons to be walked, which is too many for the memory that a run is given here, in the larger basis that a cohesive energy needs."}, {"methods": ["the RPA on formation and cohesion"], "why": "Our set-up doesn't run it: For the cell of this crystal, with 56 atoms in 1514 Å³, one of the RPA's runs could outlast the 20 hours on 32 vCPUs that a run is given here. The time also goes by a cell's electrons and its symmetry."}], "notes_on_the_results": {"notes_on_several_methods": [{"methods": ["LDA", "BLYP", "PBE", "PBEsol", "revPBE", "RPBE", "BEEF-vdW", "optB86b-vdW", "optB88-vdW", "PBE+D3", "rev-vdW-DF2", "revPBE+D3", "rVV10", "vdW-DF-cx", "vdW-DF2", "vdW-DF3-opt2", "LAK", "MS2", "OFR2", "revTPSS", "r²SCAN", "r²SCAN+D3", "r²SCAN+D4", "r²SCAN+rVV10", "r²SCAN-L", "SCAN", "B3LYP", "HSE06", "HSE06+D3", "HSEsol", "PBE0", "r²SCAN0", "r²SCANh"], "note": "Its formation energy is from black P (space group Cmce; measured enthalpies usually start from red P or else from white P, which lies higher) and orthorhombic S₈ (space group Fddd)."}, {"methods": ["BLYP", "PBE in our DFT code", "revPBE", "RPBE", "revTPSS", "B3LYP", "HSE06 in our DFT code", "PBE0"], "note": "Its relaxation moved far from the starting structure, so its bonding may differ from the real crystal's."}, {"methods": ["BLYP", "PBE", "revPBE", "RPBE", "revTPSS", "B3LYP", "HSE06 in our DFT code", "PBE0"], "note": "Its layers, chains or molecules are all but unbound in this functional, so its volume probably depends on where the relaxation stopped."}]}}